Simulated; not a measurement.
{"formula": "La2CuSi3", "space_group": "Fmmm", "property": "plasma frequency and Fermi velocity", "method": {"name": "r²SCAN", "program": "The DFT code and BoltzTraP2 26.3.1", "known_error": "In our tests on 28 metals, its plasma frequencies missed the measured ones by 13% in the median and were mostly too high, most of all in the magnets Fe and FeSn, at 1.7 and 2.6 times the measured."}, "notes": ["BoltzTraP2 interpolated the bands from 942 irreducible k-points. The sums over the Fermi surface are at 300 K, without spin–orbit coupling. The plasma frequency is Drude's, unscreened. All electrons are taken to have one mean free path λ, which isn't calculated. Correlations that make electrons heavier are left out."], "structure": {"cell": {"a": 8.163, "b": 8.934, "c": 14.116}, "sites": [["La", "8f", 0.25, 0.25, 0.25], ["La", "8h", 0, 0.2437, 0], ["Cu", "8i", 0, 0, 0.3339], ["Si", "8i", 0, 0, 0.1692], ["Si", "16n", 0.2451, 0, 0.4155]], "relaxed_in": "r²SCAN", "starting_structure": "a calculated one from the Alexandria database"}, "values": {"plasma_frequency_eV": 2.57, "rms_fermi_velocity_1e5_m_per_s": 4.22, "resistivity_times_mean_free_path_1e-16_ohm_m2": 33.6, "lowest_plasma_frequency_eV": 2.46, "highest_plasma_frequency_eV": 2.72, "resistivity_times_mean_free_path_along_best_axis_1e-16_ohm_m2": 30.6, "resistivity_times_mean_free_path_along_worst_axis_1e-16_ohm_m2": 36.0}, "ground_state": {"method": "r²SCAN", "program": "dft", "energy_above_hull_meV_per_atom": 0, "magnetic_order": "none"}, "notes_on_the_results": {"notes": ["The plasma frequency is 2.72 eV along a, 2.53 along c and 2.46 along b, with a root mean square of 2.57. On their own k-mesh, these sums have 0.30 states per eV and atom at the Fermi level.", "The resistivity times λ is 30.6 × 10⁻¹⁶ Ω m² along a, 34.7 along c and 36.0 along b, with a harmonic mean of 33.6."]}, "run_times": {"this_property": ["r²SCAN single point with band energies, 7 runs (12 atoms, 192 k-points): from 12 s (bands at 62 k-points) to 45 s (bands at 942 k-points) on 16 vCPUs (AMD EPYC), summing to 3.2 min.", "BoltzTraP2, band interpolation and Boltzmann transport, 4 runs (12 atoms, 5 bands): from 4 s (62 irreducible k-points) to 10 s (942 irreducible k-points) on 4 vCPUs (Intel Xeon), summing to 25 s.", "Together these used 54 vCPU-minutes."]}}